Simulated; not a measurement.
{"formula": "K4SrSi3O9", "space_group": "Ama2", "property": "second-order optical susceptibility", "method": {"name": "r²SCAN perturbation theory to third order, for the electrons at low frequency with the ions held", "program": "The DFT code, with our own scripts for the figures over directions", "known_error": "In our tests on 17 crystals with gaps over 1.5 eV in r²SCAN, a main entry was typically 15% from the one measured with infrared light and at worst 3 times it, in NaNO₂, and small entries were far rougher."}, "notes": ["The response has local fields but no excitons, and keeps r²SCAN's own gap, which is about 4.9 eV on its k-mesh, though a mesh can miss the band edges.", "d is half of χ⁽²⁾, in Voigt's notation with x, y and z along a, b and c. Symmetry, and Kleinman's at low frequency, gives the entries that aren't listed, and all change sign in the inverted crystal.", "A powder's d is Kurtz and Perry's root mean square over orientations, which ignores phase matching. The largest d is a size, without its sign.", "Miller's ratio is the powder's d over the cube of the mean linear susceptibility.", "The remaining notes are on the crystal's structure and ground state.", "The gap in r²SCAN is typically 20 to 30% too narrow, by our tests."], "caution": "Some of these results are doubtful; see the notes after them.", "structure": {"cell": {"a": 10.999, "b": 7.945, "c": 11.919}, "sites": [["K", "4a", 0, 0, 0], ["K", "4a", 0, 0, 0.4441], ["K", "4b", 0.25, 0.0539, 0.6566], ["K", "4b", 0.25, 0.2234, 0.9491], ["Sr", "4b", 0.25, 0.4901, 0.7099], ["Si", "4b", 0.25, 0.2758, 0.4089], ["Si", "8c", 0.0311, 0.3057, 0.2305], ["O", "4a", 0, 0, 0.6847], ["O", "4b", 0.25, 0.074, 0.4192], ["O", "4b", 0.25, 0.378, 0.524], ["O", "8c", 0.0903, 0.2802, 0.778], ["O", "8c", 0.1027, 0.2134, 0.1314], ["O", "8c", 0.1289, 0.3385, 0.3362]], "relaxed_in": "r²SCAN", "starting_structure": "a calculated one from the Materials Project"}, "values": {"powder_d_pm_per_V": 0.14, "largest_d_with_pump_and_harmonic_polarised_alike_pm_per_V": 0.24, "light_polarised_for_that_d": "at θ = 43° from z and φ = 90° from x", "d_pm_per_V": {"d33": -0.18, "d32": -0.16, "d31": 0.09}, "refractive_indices_for_light_polarised": {"along a": 1.592, "along b": 1.589, "along c": 1.59}, "miller_ratio_pm_per_V": 0.04}, "ground_state": {"method": "r²SCAN", "program": "dft", "energy_above_hull_meV_per_atom": 0, "magnetic_order": "none"}, "notes_on_the_results": {"notes": ["A vibration at Γ is imaginary, at 28i cm⁻¹, so in r²SCAN the crystal would distort, unless zero-point motion or heat holds it. The values are for the structure as it stands."]}, "run_times": {"this_property": ["r²SCAN DFPT Raman tensors and χ⁽²⁾ with their ground state (34 atoms, 18 k-points, further k-points of its own for the field's response): 4.3 min on 16 vCPUs (Intel Xeon)."]}}